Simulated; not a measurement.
{"formula": "AuSbO3", "space_group": "C2/m", "property": "point defect", "of": {"defect": "Te on Sb's site"}, "method": {"name": "HSE06 supercell at one k-point, with the atoms held where r²SCAN left them after a search in PBEsol, and corrected for its size", "program": "VASP 6.6.1, with our DFT code for the band gap and the permittivities, our DFT code for the step to the valence-band top, and pydefect 0.10.1 for the correction", "known_error": "Twenty donors' levels were 0.13 eV from measured ones on average, but the eight deeper than 0.1 eV were 0.3 off and the worst 1.2; those tests had no host whose gap r²SCAN closes. Any check of this hybrid's levels against measurement, here or in the notes, used r²SCAN's step from the supercell's highest filled level to the valence-band top. None was repeated with the hybrid's own step, which is used here. That step is calculated in our DFT code, and is taken to be the same in VASP."}, "notes": ["Charges from +1 to −1 were calculated, in a supercell of 60 atoms whose images lie 9.5 Å apart. There, at one mean-value k-point, away from Γ, VASP relaxed ten defect structures with PBEsol, and then, with r²SCAN, the best at each charge that the defect held. A relaxation stops, often at its first step in the second functional, once it is predicted to gain under 4 meV more in the first or 8 meV in the second, and that gain is counted. One that runs out of steps may have up to 50 meV left. The size correction (after Kumagai and Oba) uses a static permittivity of 5.7 to 7.8 by axis, from our DFT code's perturbation theory with r²SCAN. That functional gives this crystal next to no gap, so the permittivity is a rough one, from a coarse k-mesh that avoids the points of high symmetry, and with the response to a field in HSE06.", "Only the nearest neighbours are listed, so longer bonds may be left out."], "caution": "Some of these results are doubtful; see the notes after them.", "structure": {"cell": {"a": 5.394, "b": 9.218, "c": 6.471, "beta": 105.76}, "sites": [["Au", "4g", 0, 0.1813, 0], ["Sb", "4h", 0, 0.34, 0.5], ["O", "4i", 0.4458, 0, 0.6832], ["O", "8j", 0.1294, 0.1893, 0.329]], "relaxed_in": "r²SCAN", "starting_structure": "a calculated one from the Open Quantum Materials Database"}, "values": {"host_band_gap_eV": 0.52, "stable_charges": [0, -1], "further_charges_may_be_stable": true, "transition_levels": [{"charges": "0/-1", "above_valence_band_eV": null, "below_conduction_band_eV": null}]}, "ground_state": {"method": "r²SCAN", "program": "our DFT code", "energy_above_hull_meV_per_atom": 40, "magnetic_order": "none"}, "notes_on_the_results": {"notes": ["The perfect crystal gains by a distortion that a defect or a carrier set off in another calculation, so it is probably unstable at 0 K, and these numbers are for the undistorted form.", "VASP then ran HSE06 on two of the defect's structures and on the perfect cell, with the atoms held. Those are the states that were stable in r²SCAN or might become so, and the hybrid hasn't tested any other charge. The valence-band top is the perfect cell's highest level, moved by HSE06's own step from its k-point to the true top, and the gap of 0.5 eV is HSE06's by our DFT code. Spin–orbit coupling is left out, and may narrow that gap by up to a few tenths of an eV. The step from the perfect cell's highest filled level to the valence-band top is 0.26 eV, by two HSE06 runs in our DFT code on r²SCAN's structures: the perfect supercell at its one k-point, and the crystal's own cell on a k-mesh. Having only one k-point shifts that level, usually downwards through the exact exchange, and counting the step from it cancels that error.", "A carrier is widely spread in the hybrid. In so small a cell its exchange with itself and the size correction then make its level too deep, so that isn't settled. In our tests such acceptors came out 0.15 to 0.35 eV deeper than measured.", "As the Fermi level rises through the gap, the defect's charge goes from 0 to −1. (0/−1) isn't settled, and came out 0.12 eV above the valence-band top and 0.40 eV below the conduction-band bottom. No positive state was found to be stable in the gap.", "Counting from the valence-band top, the study from r²SCAN's energies, in the same gap, has (0/−1) not settled.", "At a charge of 0, with one unpaired electron, it has 6 O at 2.00 to 2.20 Å, where Sb had 6 O at 1.96 to 2.02 Å. At a charge of −1, it has 6 O at 2.01 to 2.26 Å, where Sb had 6 O at 1.96 to 2.02 Å.", "At a charge of 0 a carrier has a wide orbital, which in so small a cell gains up to 0.14 eV too much by exchange with itself, so it may be bound that much less.", "The study in r²SCAN has this doubt. By a count of its electrons it could be a donor, but no run at a positive charge gave a state that is counted. r²SCAN's valence band lies above HSE06's, and may cover a donor level. So any level near that band may be wrong, and a positive charge may be stable.", "The remaining notes are on the crystal's structure and ground state.", "The ground state's bands, in r²SCAN, touch or overlap only slightly, and that functional can close a real gap."]}, "run_times": {"this_property": ["Our DFT code, r²SCAN single point, 2 runs (10 atoms): 5 s (63 k-points) and 9 s (245 k-points) on 4 vCPUs.", "Our DFT code, r²SCAN single point with band energies, 5 runs (10 atoms): from 8 s (180 k-points, bands at 27 k-points) to 2.7 min (180 k-points, bands at 1,373 k-points) on 4 vCPUs, summing to 3.4 min.", "Our DFT code, HSE06 single point with band energies, 2 runs (10 atoms, 100 k-points): 52 s (bands at 4 k-points) and 2.2 min (bands at 5 k-points) on 16 vCPUs.", "Our DFT code, r²SCAN DFPT permittivity and Born charges with their ground state (10 atoms, 48 k-points): 2.4 min on 4 vCPUs (AMD EPYC 9R45).", "Our DFT code, HSE06 DFPT permittivity and Born charges with their ground state (10 atoms, 48 k-points): 12 min on 16 vCPUs (AMD EPYC).", "Our DFT code, r²SCAN DFPT Γ-point phonons with their ground state (10 atoms, 48 k-points): 20 s on 16 vCPUs (AMD EPYC).", "pydefect, finite-size charge corrections, 10 runs: 2 s each on 4 vCPUs, summing to 20 s.", "Our DFT code, HSE06 single point of the perfect supercell for the step to the valence-band top (60 atoms, 1 k-point): 40 s on 16 vCPUs (Intel Xeon).", "Our DFT code, HSE06 single point with band edges for the step to the valence-band top (10 atoms, 144 k-points): 45 s on 16 vCPUs (Intel Xeon).", "Its runs, timed or not, include those on the perfect crystal, and the semilocal search for the defect's structures."]}}